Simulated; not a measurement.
{"formula": "BaMg7Ag5", "space_group": "Imm2", "property": "plasma frequency and Fermi velocity", "method": {"name": "r²SCAN", "program": "The DFT code and BoltzTraP2 26.3.1", "known_error": "In our tests on 28 metals, its plasma frequencies missed the measured ones by 13% in the median and were mostly too high, most of all in the magnets Fe and FeSn, at 1.7 and 2.6 times the measured."}, "notes": ["BoltzTraP2 interpolated the bands from 6436 irreducible k-points. The sums over the Fermi surface are at 300 K, without spin–orbit coupling. The plasma frequency is Drude's, unscreened. All electrons are taken to have one mean free path λ, which isn't calculated. Correlations that make electrons heavier are left out."], "structure": {"cell": {"a": 5.641, "b": 10.081, "c": 9.903}, "sites": [["Ba", "2a", 0, 0, 0], ["Mg", "2a", 0, 0, 0.3404], ["Mg", "2a", 0, 0, 0.6418], ["Mg", "2b", 0, 0.5, 0.2614], ["Mg", "4d", 0, 0.2835, 0.4937], ["Mg", "4d", 0, 0.3513, 0.9774], ["Ag", "2b", 0, 0.5, 0.7144], ["Ag", "8e", 0.2494, 0.2548, 0.2396]], "relaxed_in": "r²SCAN", "starting_structure": "a calculated one from the Alexandria database"}, "values": {"plasma_frequency_eV": 4.37, "rms_fermi_velocity_1e5_m_per_s": 5.88, "resistivity_times_mean_free_path_1e-16_ohm_m2": 16.8, "lowest_plasma_frequency_eV": 4.28, "highest_plasma_frequency_eV": 4.46, "resistivity_times_mean_free_path_along_best_axis_1e-16_ohm_m2": 15.9, "resistivity_times_mean_free_path_along_worst_axis_1e-16_ohm_m2": 17.5}, "ground_state": {"method": "r²SCAN", "program": "dft", "energy_above_hull_meV_per_atom": 57, "magnetic_order": "none"}, "notes_on_the_results": {"notes": ["The plasma frequency is 4.46 eV along a, 4.38 along b and 4.28 along c, with a root mean square of 4.37. On their own k-mesh, these sums have 0.46 states per eV and atom at the Fermi level.", "The resistivity times λ is 15.9 × 10⁻¹⁶ Ω m² along a, 17.0 along b and 17.5 along c, with a harmonic mean of 16.8."]}, "run_times": {"this_property": ["r²SCAN single point with band energies, 19 runs (13 atoms, 160 k-points): from 33 s (bands at 320 k-points) to 2.4 min (bands at 920 k-points) on 16 vCPUs, summing to 28 min.", "BoltzTraP2, band interpolation and Boltzmann transport, 5 runs (13 atoms, 8 bands): from 5 s (51 irreducible k-points) to 32 s (2,207 irreducible k-points) on 4 vCPUs (AMD EPYC), summing to 58 s.", "BoltzTraP2, band interpolation and Boltzmann transport (13 atoms, 8 bands, 6,436 irreducible k-points): 2.1 min on 32 vCPUs (Intel Xeon).", "Together these used 8.7 vCPU-hours."]}}